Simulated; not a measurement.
{"material": "amorphous Ti₀.₇Si₀.₃O₁.₂₂N₀.₅₂ on 4H-SiC", "family": "amorphous insulators on GaN and silicon carbide", "design": {"channel": "4H-SiC", "host": "Ti", "guest": "Si", "share": 0.3, "nitrogen": 0.3}, "what": "one cell of amorphous Ti₀.₇Si₀.₃O₁.₂₂N₀.₅₂", "formula": "Ti28N20O50Si12", "method": "Quenched from the melt with the learned potential PET-MAD, which also gave the vibrations, and relaxed with its cell in r²SCAN (our DFT code). The gap with vibrations is from one snapshot, so its difference from the gap at rest is noisy. A gap is at Γ. It passes over one filled level for every 20 anions, and up to as many empty ones that are spread over fewer than ten atoms. The number of empty levels that are passed over is 0 in r²SCAN, 0 in HSE06, and in dielectric-dependent PBE0 0 at rest and 1 in the snapshot. So those four gaps may not all end on the same level. With no empty level passed over in each, and the same filled ones, the gaps would be 2.53, 3.51, 3.82 and 3.62 eV. Our DFT code is version 0.2.0, and VASP is version 6.6.1, in our patched build r10. PET-MAD gives forces in two ways, as the gradient of its energy and by a quicker direct prediction, which needn't agree with it. This cell was quenched with the gradient, and the glasses in the method's own check against measurements with the direct forces. The optical permittivity is from r²SCAN in VASP.", "check_against_measurements": {"summary": "Barriers for holes were compared with 18 photoemission values from three groups, mostly of simple oxides on GaN. A change of insulator within one group's values was 0.63 eV off, against 1.03 eV for predicting no change, but among the metal oxides alone it was hardly better than predicting no change. Barriers for electrons failed the same check (1.6 eV off, no better than no change), and oxynitrides, the interface's own dipole and the other properties are unchecked.", "properties": {"barrier for holes": {"bar": "missed, with an error in a change of 0.63 eV, where 0.5 was allowed and predicting no change gives 1.03", "least_change_taken_as_resolved": "0.65 eV"}}, "failed": {"barrier for electrons": "an error in a change of 1.63 eV, against a bar of 0.50 and 1.60 for predicting no change"}}, "known_limit": "Against 12 measured cases on GaN and SiC, ten of this method's conduction edges were within about 0.8 eV, as often high as low. MgO's was about 3 eV too low, and that of an oxide of Al and Ti 1.5 eV too high. So a change in the barrier for electrons between insulators was no better than predicting none.", "caveats": ["By our own rule, a cell is partly crystallised if its cations' strongest Bragg peak is over half a perfect crystal's. Glassy ones have 0.15 to 0.4 of it, and some lie between.", "The hybrid's gaps of these glasses can miss those of real films by about 2 eV either way. Silica's is 9.9 eV against a measured 8.9 (Afanas'ev and Stesmans, 2000), and MgO's barriers on GaN are 2.3 eV for holes and 0.1 for electrons, against a measured 1.2 and 2.8 (Supardan and colleagues, 2019)."], "quench_ps": 13.8, "partly_crystallised": false, "density_g_cm3": 3.291, "optical_permittivity_zz": 5.07, "gap_ev": {"r2scan": 2.529, "hse06": 3.512, "dielectric_dependent_pbe0": 3.822, "dielectric_dependent_pbe0_with_vibrations": 3.635}, "cations": {"Si": {"anions_around": 4.0, "median_bond_angstrom": 1.658}, "Ti": {"anions_around": 5.25, "median_bond_angstrom": 1.937}}, "largest_force_left_ev_angstrom": 0.053, "structure_from_learned_potential": {"lattice_angstrom": [[11.183, 0.0, 0.0], [0.0, 11.183, 0.0], [0.0, 0.0, 11.183]], "sites_fractional": [["Si", 0.7333, 0.9135, 0.4631], ["O", 0.1623, 0.4619, 0.8386], ["O", 0.6682, 0.2059, 0.4826], ["Si", 0.1316, 0.4313, 0.5551], ["N", 0.91, 0.1598, 0.5616], ["N", 0.5351, 0.4053, 0.1839], ["N", 0.5031, 0.1251, 0.6467], ["Ti", 0.6338, 0.8123, 0.8738], ["O", 0.8749, 0.9148, 0.4456], ["O", 0.3339, 0.9043, 0.3218], ["O", 0.3199, 0.8614, 0.0598], ["O", 0.7044, 0.3483, 0.9772], ["O", 0.5382, 0.6295, 0.5555], ["N", 0.032, 0.1996, 0.8147], ["Ti", 0.353, 0.9143, 0.8935], ["Si", 0.7957, 0.259, 0.5305], ["Ti", 0.17, 0.7801, 0.0663], ["O", 0.449, 0.4927, 0.9492], ["Si", 0.5627, 0.9813, 0.6499], ["Ti", 0.1644, 0.9026, 0.3265], ["O", 0.5897, 0.9469, 0.7916], ["Si", 0.2811, 0.2471, 0.0909], ["Ti", 0.0853, 0.6104, 0.3032], ["O", 0.5642, 0.2551, 0.8433], ["Ti", 0.0708, 0.1445, 0.5017], ["O", 0.1336, 0.3029, 0.4787], ["O", 0.4173, 0.5657, 0.7319], ["N", 0.1875, 0.9464, 0.8759], ["O", 0.8235, 0.4088, 0.1764], ["Ti", 0.8818, 0.544, 0.68], ["Ti", 0.386, 0.8093, 0.4669], ["O", 0.5696, 0.1374, 0.2309], ["N", 0.1328, 0.7449, 0.6997], ["O", 0.0028, 0.4206, 0.9889], ["Ti", 0.7293, 0.2809, 0.8103], ["Ti", 0.0201, 0.3662, 0.8159], ["N", 0.9072, 0.6721, 0.8002], ["Ti", 0.1669, 0.9139, 0.7068], ["O", 0.1107, 0.9294, 0.1729], ["N", 0.4869, 0.8683, 0.5784], ["N", 0.1691, 0.1491, 0.0627], ["Ti", 0.8379, 0.4396, 0.0197], ["Si", 0.6206, 0.0065, 0.217], ["N", 0.4298, 0.2322, 0.0647], ["N", 0.658, 0.5518, 0.3558], ["Si", 0.531, 0.229, 0.5303], ["Ti", 0.5077, 0.5461, 0.2743], ["Ti", 0.8085, 0.4718, 0.3233], ["Ti", 0.1533, 0.7087, 0.5422], ["O", 0.815, 0.5971, 0.0111], ["Ti", 0.3139, 0.4374, 0.7802], ["N", 0.2848, 0.2767, 0.2429], ["O", 0.6617, 0.9617, 0.3489], ["Ti", 0.868, 0.9516, 0.1062], ["Ti", 0.8916, 0.7663, 0.3628], ["Si", 0.9793, 0.7668, 0.7048], ["O", 0.1325, 0.0699, 0.6273], ["Ti", 0.466, 0.7227, 0.7075], ["O", 0.5282, 0.9042, 0.1685], ["N", 0.2515, 0.6391, 0.9929], ["O", 0.7877, 0.818, 0.9582], ["O", 0.2193, 0.8635, 0.5141], ["O", 0.0122, 0.7367, 0.016], ["N", 0.4739, 0.7479, 0.9057], ["O", 0.4536, 0.6484, 0.1289], ["O", 0.9149, 0.0709, 0.2054], ["N", 0.1171, 0.0552, 0.3666], ["O", 0.3397, 0.8454, 0.744], ["N", 0.918, 0.5989, 0.3214], ["O", 0.8432, 0.3555, 0.4334], ["O", 0.7929, 0.1371, 0.7972], ["O", 0.0622, 0.7708, 0.3858], ["Ti", 0.0946, 0.0813, 0.9307], ["N", 0.9783, 0.9185, 0.7179], ["O", 0.6348, 0.7241, 0.7446], ["Ti", 0.1611, 0.3608, 0.3079], ["Ti", 0.1564, 0.497, 0.0172], ["O", 0.8686, 0.8227, 0.217], ["O", 0.4042, 0.4854, 0.3861], ["O", 0.9545, 0.6877, 0.5799], ["O", 0.9595, 0.0104, 0.9809], ["O", 0.5084, 0.3652, 0.5831], ["O", 0.3218, 0.6713, 0.5425], ["O", 0.7495, 0.3232, 0.6545], ["O", 0.203, 0.7249, 0.2173], ["O", 0.7209, 0.762, 0.4558], ["O", 0.2514, 0.3742, 0.0229], ["O", 0.8551, 0.4198, 0.8239], ["Si", 0.4529, 0.1782, 0.7851], ["Ti", 0.9334, 0.0861, 0.7161], ["O", 0.4467, 0.2201, 0.4152], ["N", 0.2681, 0.4391, 0.621], ["O", 0.0421, 0.2704, 0.2579], ["N", 0.1351, 0.5313, 0.4371], ["Ti", 0.5286, 0.3551, 0.0183], ["O", 0.6945, 0.9762, 0.5859], ["Ti", 0.4636, 0.2605, 0.2513], ["Si", 0.666, 0.627, 0.4884], ["Ti", 0.4158, 0.4977, 0.5503], ["Si", 0.8854, 0.7078, 0.9468], ["N", 0.0143, 0.4409, 0.6518], ["O", 0.7168, 0.0031, 0.1085], ["O", 0.4618, 0.7222, 0.3378], ["O", 0.7595, 0.5592, 0.5753], ["Si", 0.4077, 0.6306, 0.988], ["O", 0.4061, 0.0667, 0.8655], ["O", 0.1319, 0.4926, 0.1919], ["Ti", 0.4089, 0.8077, 0.2021], ["Ti", 0.0692, 0.1109, 0.2096], ["O", 0.3475, 0.2779, 0.7873]]}, "structure_after_r2scan": {"lattice_angstrom": [[11.37, 0.14, 0.146], [0.14, 10.922, 0.236], [0.146, 0.236, 11.214]], "sites_fractional": [["Si", 0.7227, 0.9143, 0.459], ["O", 0.1527, 0.4655, 0.8403], ["O", 0.6745, 0.2094, 0.4906], ["Si", 0.1312, 0.429, 0.557], ["N", 0.9142, 0.1547, 0.5769], ["N", 0.5343, 0.4088, 0.1817], ["N", 0.4989, 0.1301, 0.6484], ["Ti", 0.6321, 0.8043, 0.8666], ["O", 0.8622, 0.9224, 0.4426], ["O", 0.3257, 0.907, 0.3047], ["O", 0.3195, 0.8611, 0.0584], ["O", 0.7042, 0.341, 0.9814], ["O", 0.5366, 0.6287, 0.5548], ["N", 0.0427, 0.1904, 0.8209], ["Ti", 0.3574, 0.9092, 0.8907], ["Si", 0.7989, 0.256, 0.5407], ["Ti", 0.1655, 0.7827, 0.0453], ["O", 0.4554, 0.4954, 0.9513], ["Si", 0.5513, 0.9812, 0.6435], ["Ti", 0.1577, 0.9007, 0.3155], ["O", 0.5729, 0.9403, 0.785], ["Si", 0.285, 0.251, 0.0938], ["Ti", 0.078, 0.6138, 0.2966], ["O", 0.566, 0.2485, 0.8458], ["Ti", 0.0728, 0.1396, 0.5078], ["O", 0.1437, 0.297, 0.4881], ["O", 0.4077, 0.5734, 0.73], ["N", 0.1839, 0.928, 0.8882], ["O", 0.8211, 0.3944, 0.1841], ["Ti", 0.8783, 0.536, 0.6795], ["Ti", 0.3839, 0.8162, 0.4549], ["O", 0.5893, 0.1531, 0.2204], ["N", 0.1332, 0.7325, 0.6915], ["O", 0.0028, 0.4077, 0.9958], ["Ti", 0.7293, 0.2743, 0.8185], ["Ti", 0.0199, 0.3606, 0.8218], ["N", 0.9107, 0.657, 0.7995], ["Ti", 0.1649, 0.9027, 0.7163], ["O", 0.0912, 0.949, 0.1692], ["N", 0.4791, 0.8701, 0.5717], ["N", 0.1731, 0.1568, 0.0663], ["Ti", 0.8391, 0.4251, 0.0275], ["Si", 0.629, 0.0137, 0.2091], ["N", 0.4319, 0.232, 0.0691], ["N", 0.6585, 0.5478, 0.3569], ["Si", 0.5358, 0.2329, 0.5304], ["Ti", 0.5119, 0.5492, 0.2731], ["Ti", 0.8104, 0.4684, 0.325], ["Ti", 0.1577, 0.7043, 0.5324], ["O", 0.8189, 0.5872, 0.0192], ["Ti", 0.3043, 0.4479, 0.7794], ["N", 0.2856, 0.2756, 0.2452], ["O", 0.65, 0.96, 0.3445], ["Ti", 0.894, 0.9712, 0.1243], ["Ti", 0.8923, 0.769, 0.3749], ["Si", 0.9811, 0.7561, 0.7027], ["O", 0.1381, 0.0593, 0.6313], ["Ti", 0.4687, 0.7264, 0.704], ["O", 0.5304, 0.9259, 0.1539], ["N", 0.2523, 0.6416, 0.9874], ["O", 0.7783, 0.8036, 0.941], ["O", 0.2181, 0.8616, 0.4985], ["O", 0.0111, 0.7252, 0.0059], ["N", 0.4711, 0.7497, 0.9035], ["O", 0.4505, 0.6527, 0.1277], ["O", 0.9191, 0.1121, 0.1954], ["N", 0.1101, 0.0536, 0.3693], ["O", 0.3346, 0.847, 0.7414], ["N", 0.9157, 0.5988, 0.3228], ["O", 0.8494, 0.3549, 0.4422], ["O", 0.797, 0.1272, 0.8101], ["O", 0.06, 0.7706, 0.3887], ["Ti", 0.1006, 0.0755, 0.9435], ["N", 0.9814, 0.9091, 0.7257], ["O", 0.6334, 0.7159, 0.7402], ["Ti", 0.1684, 0.3665, 0.316], ["Ti", 0.1484, 0.5001, 0.0152], ["O", 0.885, 0.8293, 0.2264], ["O", 0.4056, 0.4875, 0.3826], ["O", 0.9474, 0.6888, 0.5785], ["O", 0.9609, 0.0035, 0.9754], ["O", 0.5076, 0.37, 0.5793], ["O", 0.3231, 0.6709, 0.5225], ["O", 0.7509, 0.3216, 0.6626], ["O", 0.1785, 0.735, 0.2058], ["O", 0.7184, 0.7601, 0.4555], ["O", 0.255, 0.3836, 0.0236], ["O", 0.8565, 0.4086, 0.8301], ["Si", 0.4538, 0.1818, 0.7876], ["Ti", 0.9379, 0.079, 0.7334], ["O", 0.4594, 0.2172, 0.4144], ["N", 0.263, 0.4479, 0.6212], ["O", 0.0438, 0.2865, 0.2782], ["N", 0.1349, 0.5304, 0.4337], ["Ti", 0.5319, 0.3543, 0.019], ["O", 0.6822, 0.974, 0.5815], ["Ti", 0.4664, 0.2612, 0.2508], ["Si", 0.6645, 0.622, 0.488], ["Ti", 0.4124, 0.5038, 0.545], ["Si", 0.8838, 0.6983, 0.9427], ["N", 0.0138, 0.434, 0.6545], ["O", 0.7372, 0.9985, 0.1154], ["O", 0.4691, 0.7319, 0.3298], ["O", 0.7574, 0.5541, 0.5764], ["Si", 0.4068, 0.6315, 0.9898], ["O", 0.3978, 0.069, 0.8686], ["O", 0.1325, 0.4949, 0.1904], ["Ti", 0.4178, 0.8212, 0.1909], ["Ti", 0.0735, 0.1329, 0.2157], ["O", 0.3528, 0.2889, 0.7916]]}, "run_times": ["r²SCAN and HSE06 on the channel's crystal in our DFT code (8 atoms): 8 s on 16 vCPUs (Intel Xeon).", "melt and quench of the insulator on the channel with PET-MAD, 10 runs (288 atoms): 726 to 2,466 s each on 16 vCPUs (AMD EPYC, Intel Xeon).", "r²SCAN relaxation of the stack in our DFT code, 10 runs (384 atoms): 196 to 513 s each on 16 vCPUs (AMD EPYC, Intel Xeon).", "melt, quench and vibrations of the glass with PET-MAD, on its energy's gradient, 6 runs (110 atoms): 3,798 to 5,255 s each on 4 vCPUs (AMD EPYC, Intel Xeon).", "r²SCAN relaxation of the glass in our DFT code, 6 runs (110 atoms): 140 to 404 s each on 16 vCPUs (AMD EPYC, Intel Xeon).", "levels of the glass in our DFT code, once with HSE06 and twice with dielectric-dependent PBE0, 6 runs (110 atoms): 355 to 1,153 s each on 16 vCPUs (AMD EPYC, Intel Xeon)."]}